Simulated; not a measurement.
{"formula": "NH4Li(NH3)4PNH2S3·NH3", "space_group": "P-1", "property": "spin–orbit splittings at the band edges", "method": {"name": "r²SCAN with spin–orbit coupling", "program": "dft", "known_error": "In our tests on 11 semiconductors with no atom heavier than tellurium, r²SCAN's split-off energies were typically 5% under the measured ones (in Carrier and Wei, arXiv:cond-mat/0403409), while its gaps are usually too narrow, and its spin splittings have had only one test against measurement (Sakano et al., arXiv:1205.3005)."}, "notes": ["The bands, and so the gap, were made self-consistent with spin–orbit coupling, with no atom moved.", "The crystal has an inversion, which with time reversal keeps every level twofold, so no band's spins are split.", "Coordinates of k are in the reciprocal axes of the conventional cell.", "The remaining notes are on the crystal's structure and ground state.", "In a crystal of molecules, the gap in r²SCAN+rVV10 was typically 35 to 45% narrower than by G₀W₀ in our tests."], "structure": {"cell": {"a": 7.046, "b": 7.031, "c": 13.005, "alpha": 87.92, "beta": 88.39, "gamma": 74.45}, "sites": [["Li", "2i", 0.0637, 0.28, 0.4141], ["P", "2i", 0.4519, 0.683, 0.8008], ["N", "2i", 0.0086, 0.4571, 0.6688], ["N", "2i", 0.0161, 0.1758, 0.915], ["N", "2i", 0.128, 0.0652, 0.3031], ["N", "2i", 0.1793, 0.7668, 0.5083], ["N", "2i", 0.2629, 0.6772, 0.8836], ["N", "2i", 0.3172, 0.2367, 0.4954], ["N", "2i", 0.3741, 0.8499, 0.0961], ["H", "2i", 0.0085, 0.6768, 0.1003], ["H", "2i", 0.0024, 0.033, 0.2811], ["H", "2i", 0.0217, 0.3411, 0.6223], ["H", "2i", 0.0622, 0.1512, 0.9887], ["H", "2i", 0.0997, 0.548, 0.2785], ["H", "2i", 0.1291, 0.1033, 0.8681], ["H", "2i", 0.1395, 0.4307, 0.7055], ["H", "2i", 0.1625, 0.9028, 0.4745], ["H", "2i", 0.1367, 0.6797, 0.8469], ["H", "2i", 0.1719, 0.1446, 0.2442], ["H", "2i", 0.2635, 0.6698, 0.458], ["H", "2i", 0.2357, 0.9359, 0.3073], ["H", "2i", 0.2245, 0.8464, 0.0899], ["H", "2i", 0.2642, 0.7633, 0.5711], ["H", "2i", 0.2952, 0.5618, 0.9359], ["H", "2i", 0.3433, 0.3509, 0.5334], ["H", "2i", 0.3567, 0.1185, 0.5454], ["H", "2i", 0.3808, 0.9933, 0.1043], ["H", "2i", 0.4158, 0.2094, 0.4351], ["H", "2i", 0.4317, 0.7657, 0.1608], ["H", "2i", 0.455, 0.7919, 0.0319], ["S", "2i", 0.3185, 0.3405, 0.1018], ["S", "2i", 0.3692, 0.9477, 0.7271], ["S", "2i", 0.4932, 0.545, 0.2968]], "relaxed_in": "r²SCAN+rVV10", "starting_structure": "a measured one from the Crystallography Open Database"}, "values": {"r²SCAN_gap_without_the_coupling_eV": 3.73, "r²SCAN_gap_with_the_coupling_eV": 3.73, "valence_top_at": "zone-boundary point k = (0.5, 0, 0.5)", "conduction_bottom_at": "Γ", "valence_spin_splitting_meV": 0, "valence_spin_splitting_coefficient_α_eV_Å": 0, "conduction_spin_splitting_meV": 0, "conduction_spin_splitting_coefficient_α_eV_Å": 0}, "ground_state": {"method": "r²SCAN+rVV10", "program": "dft", "energy_above_hull_meV_per_atom": 0, "magnetic_order": "none"}, "notes_on_the_results": {"notes": ["Without the coupling, neither edge is a threefold level that lies clear of the other bands, so no split-off energy is given.", "The remaining notes are on the crystal's structure and ground state.", "Its volume ends 6% smaller than in the measured structure from which it began. The calculation leaves out thermal and zero-point expansion."]}, "run_times": {"this_property": ["r²SCAN single point, 2 runs (66 atoms): 7 s (18 k-points) and 19 s (72 k-points) on 16 vCPUs (AMD EPYC).", "r²SCAN single point with band energies, 2 runs (66 atoms, 18 k-points): 13 s (bands at 38 k-points) and 28 s (bands at 88 k-points) on 16 vCPUs (AMD EPYC).", "r²SCAN+SOC single point with band energies (66 atoms, 18 k-points, with a search for the band edges over many further k-points): 21 s on 16 vCPUs (AMD EPYC).", "Together these used 23 vCPU-minutes."]}}